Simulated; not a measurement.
{"formula": "MgPt3O6", "space_group": "Cmmm", "property": "shifts of the vibrations at Γ with pressure", "method": {"name": "harmonic modes at Γ, from force constants by perturbation theory in r²SCAN, in cells with 2% less and more volume, with the shape and atoms relaxed", "program": "The DFT code, with our own scripts for the modes and their slopes", "known_error": "In our tests on 14 insulators without moments, half of 62 measured slopes, all under 10 cm⁻¹ per GPa, were met within 0.4, and nine in ten within 1.1."}, "notes": ["A Grüneisen parameter is −d ln ν/d ln V, and a slope is that times the frequency over the bulk modulus, both at zero pressure and 0 K.", "In our tests, two codes' Grüneisen parameters differed by up to 0.15 for lines above 170 cm⁻¹, and mostly by up to 0.4 for those from 90 to 150, and none under 90 was compared. For a line near 90 cm⁻¹ that pressure softens fast, they were −5.9 and −4.4.", "Polar modes are taken at their transverse frequencies.", "The values leave out spin–orbit coupling."], "caution": "The crystal's structure or ground state is in some doubt; see the notes after the results.", "structure": {"cell": {"a": 7.095, "b": 9.909, "c": 3.187}, "sites": [["Mg", "2a", 0, 0, 0], ["Pt", "2b", 0.5, 0, 0], ["Pt", "4f", 0.25, 0.25, 0.5], ["O", "4j", 0, 0.1482, 0.5], ["O", "8p", 0.2129, 0.3727, 0]], "relaxed_in": "r²SCAN", "starting_structure": "a calculated one from the Materials Project"}, "values": {"highest_mode_slope_cm-1_per_GPa": 4.8, "highest_mode_gruneisen_parameter": 1.38, "least_gruneisen_parameter_of_modes_from_50_cm-1": 0.6, "modes": [{"frequency_cm-1": 132, "symmetry": "Au", "allowed_in": "neither Raman nor infrared", "gruneisen_parameter": 0.6, "slope_cm-1_per_GPa": 0.4, "kinetic_energy_and_motion": "Pt 92%"}, {"frequency_cm-1": 142, "symmetry": "B1u", "allowed_in": "infrared", "gruneisen_parameter": 0.8, "slope_cm-1_per_GPa": 0.5, "kinetic_energy_and_motion": "Pt 95%"}, {"frequency_cm-1": 147, "symmetry": "B2u", "allowed_in": "infrared", "gruneisen_parameter": 1.3, "slope_cm-1_per_GPa": 0.9, "kinetic_energy_and_motion": "Pt 78%, Mg 16%"}, {"frequency_cm-1": 148, "symmetry": "B3u", "allowed_in": "infrared", "gruneisen_parameter": 1.8, "slope_cm-1_per_GPa": 1.3, "kinetic_energy_and_motion": "Pt 62%, Mg 34%"}, {"frequency_cm-1": 176, "symmetry": "B3u", "allowed_in": "infrared", "gruneisen_parameter": 2.21, "slope_cm-1_per_GPa": 1.8, "kinetic_energy_and_motion": "Pt 58%, Mg 39%"}, {"frequency_cm-1": 216, "symmetry": "B3u", "allowed_in": "infrared", "gruneisen_parameter": 1.89, "slope_cm-1_per_GPa": 1.9, "kinetic_energy_and_motion": "Pt 71%, Mg 23%"}, {"frequency_cm-1": 225, "symmetry": "B1u", "allowed_in": "infrared", "gruneisen_parameter": 1.83, "slope_cm-1_per_GPa": 1.9, "kinetic_energy_and_motion": "Mg 82%"}, {"frequency_cm-1": 240, "symmetry": "B2u", "allowed_in": "infrared", "gruneisen_parameter": 1.47, "slope_cm-1_per_GPa": 1.7, "kinetic_energy_and_motion": "Pt 96%"}, {"frequency_cm-1": 276, "symmetry": "B2u", "allowed_in": "infrared", "gruneisen_parameter": 2.55, "slope_cm-1_per_GPa": 3.3, "kinetic_energy_and_motion": "Mg 76%, Pt 19%"}, {"frequency_cm-1": 314, "symmetry": "B1g", "allowed_in": "Raman", "gruneisen_parameter": 1.35, "slope_cm-1_per_GPa": 2.0, "kinetic_energy_and_motion": "O 100%"}, {"frequency_cm-1": 317, "symmetry": "B3g", "allowed_in": "Raman", "gruneisen_parameter": 1.41, "slope_cm-1_per_GPa": 2.1, "kinetic_energy_and_motion": "O 100%"}, {"frequency_cm-1": 383, "symmetry": "Ag", "allowed_in": "Raman", "gruneisen_parameter": 1.46, "slope_cm-1_per_GPa": 2.6, "kinetic_energy_and_motion": "O 100%"}, {"frequency_cm-1": 410, "symmetry": "B1u", "allowed_in": "infrared", "gruneisen_parameter": 1.59, "slope_cm-1_per_GPa": 3.1, "kinetic_energy_and_motion": "O 85%"}, {"frequency_cm-1": 439, "symmetry": "B2u", "allowed_in": "infrared", "gruneisen_parameter": 0.89, "slope_cm-1_per_GPa": 1.9, "kinetic_energy_and_motion": "O 96%"}, {"frequency_cm-1": 501, "symmetry": "Ag", "allowed_in": "Raman", "gruneisen_parameter": 1.26, "slope_cm-1_per_GPa": 3.0, "kinetic_energy_and_motion": "O 100%"}, {"frequency_cm-1": 531, "symmetry": "B3u", "allowed_in": "infrared", "gruneisen_parameter": 1.26, "slope_cm-1_per_GPa": 3.2, "kinetic_energy_and_motion": "O 85%"}, {"frequency_cm-1": 543, "symmetry": "B2u", "allowed_in": "infrared", "gruneisen_parameter": 1.17, "slope_cm-1_per_GPa": 3.0, "kinetic_energy_and_motion": "O 85%, Pt 15%"}, {"frequency_cm-1": 544, "symmetry": "B3g", "allowed_in": "Raman", "gruneisen_parameter": 1.6, "slope_cm-1_per_GPa": 4.1, "kinetic_energy_and_motion": "O 100%; stretches Pt–O"}, {"frequency_cm-1": 558, "symmetry": "B2g", "allowed_in": "Raman", "gruneisen_parameter": 1.62, "slope_cm-1_per_GPa": 4.3, "kinetic_energy_and_motion": "O 100%; stretches Pt–O"}, {"frequency_cm-1": 618, "symmetry": "B3u", "allowed_in": "infrared", "gruneisen_parameter": 1.7, "slope_cm-1_per_GPa": 5.0, "kinetic_energy_and_motion": "O 95%; stretches Pt–O"}, {"frequency_cm-1": 621, "symmetry": "Au", "allowed_in": "neither Raman nor infrared", "gruneisen_parameter": 1.31, "slope_cm-1_per_GPa": 3.9, "kinetic_energy_and_motion": "O 92%; stretches Pt–O"}, {"frequency_cm-1": 623, "symmetry": "B1g", "allowed_in": "Raman", "gruneisen_parameter": 1.7, "slope_cm-1_per_GPa": 5.0, "kinetic_energy_and_motion": "O 100%; stretches Pt–O"}, {"frequency_cm-1": 631, "symmetry": "B1u", "allowed_in": "infrared", "gruneisen_parameter": 1.28, "slope_cm-1_per_GPa": 3.8, "kinetic_energy_and_motion": "O 91%; stretches Pt–O"}, {"frequency_cm-1": 705, "symmetry": "B2u", "allowed_in": "infrared", "gruneisen_parameter": 1.39, "slope_cm-1_per_GPa": 4.7, "kinetic_energy_and_motion": "O 93%; stretches Pt–O"}, {"frequency_cm-1": 708, "symmetry": "B1g", "allowed_in": "Raman", "gruneisen_parameter": 1.37, "slope_cm-1_per_GPa": 4.6, "kinetic_energy_and_motion": "O 100%; stretches Pt–O"}, {"frequency_cm-1": 733, "symmetry": "B3u", "allowed_in": "infrared", "gruneisen_parameter": 1.44, "slope_cm-1_per_GPa": 5.0, "kinetic_energy_and_motion": "O 93%; stretches Pt–O"}, {"frequency_cm-1": 739, "symmetry": "Ag", "allowed_in": "Raman", "gruneisen_parameter": 1.38, "slope_cm-1_per_GPa": 4.8, "kinetic_energy_and_motion": "O 100%; stretches Pt–O"}], "bulk_modulus_GPa": 211, "percent_change_of_axes_for_1_percent_of_volume": {"a": 0.33, "b": 0.32, "c": 0.35}}, "ground_state": {"method": "r²SCAN", "program": "dft", "energy_above_hull_meV_per_atom": 0, "magnetic_order": "none"}, "notes_on_the_results": {"notes": ["A separate calculation of its harmonic spectrum, by frozen waves, found no imaginary mode at its own wavevectors.", "The remaining notes are on the crystal's structure and ground state.", "In our tests on compounds of Rh, Ir, Pd, Pt or Au with oxygen or a halogen, so narrow a gap in r²SCAN was typically 45 to 65% narrower than HSE06's, which may itself be too wide."]}, "run_times": {"this_property": ["r²SCAN relaxation in a fixed cell, 6 runs (10 atoms, 336 k-points): from 5 s (1 step) to 12 s (4 steps) on 16 vCPUs (AMD EPYC), summing to 44 s.", "r²SCAN DFPT Γ-point phonons with their ground state, 3 runs (10 atoms, 336 k-points): 33 to 37 s each on 16 vCPUs (AMD EPYC), summing to 1.8 min.", "Together these used 40 vCPU-minutes."]}}